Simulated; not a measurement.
{"formula": "MoN2F5", "space_group": "Immm", "property": "effective masses", "method": {"name": "r²SCAN+U+rVV10 without spin–orbit coupling or phonons, as the bare bands' conductivity masses, averaged over each edge's carriers at 300 K", "program": "The DFT code and BoltzTraP2 26.3.1"}, "notes": ["A carrier's mass is the harmonic mean over directions.", "The distance to the next band is the least at one k-point, among the states within 0.1 eV of the edge.", "The masses are averaged over magnetic domains.", "The moments are held in their order, which a real crystal may have lost at 300 K. Another order, even of nearly the same energy, can halve or double a heavy mass.", "These masses can depend strongly on the U, and with the same U two codes differed by a quarter in one of our tests. Real carriers in such a crystal may hop as small polarons, which are left out.", "The remaining notes are on the crystal's structure and ground state.", "r²SCAN+U+rVV10 can choose the wrong magnetic order, or give one to a crystal that really has none.", "A U can give moments to a compound with one d electron that really has none, as it does the metal SrVO₃, and VO₂, whose ions really pair."], "caution": "Some of these results are doubtful; see the notes after them.", "values": {"electron_mass_mₑ": 4.9, "electron_masses_by_direction_mₑ": {"along a": 2.4, "along c": 9.3, "along b": 13}, "electron_density_of_states_mass_mₑ": 5.0, "effective_density_of_conduction_states_at_300_K_per_cm3": 2.8e+20, "distance_to_the_next_conduction_band_of_its_spin_eV": 0.68, "hole_mass_mₑ": 19, "hole_masses_by_direction_mₑ": {"along c": 13, "along b": 18, "along a": 43}, "hole_density_of_states_mass_mₑ": 14, "effective_density_of_valence_states_at_300_K_per_cm3": 1.3e+21, "distance_to_the_next_valence_band_of_its_spin_eV": 2.41}, "structure": {"cell": {"a": 4.015, "b": 7.359, "c": 8.681}, "sites": [["Mo", "2a", 0, 0, 0], ["N", "4h", 0, 0.0743, 0.5], ["F", "2b", 0, 0.5, 0.5], ["F", "8l", 0, 0.1715, 0.1548]], "relaxed_in": "r²SCAN+U+rVV10 (U = 2.7 eV on Mo)", "starting_structure": "a calculated one from the Alexandria database"}, "ground_state": {"method": "r²SCAN+U+rVV10", "program": "dft", "energy_above_hull_meV_per_atom": 50, "magnetic_order": "antiferromagnetic"}, "notes_on_the_results": {"notes": ["The magnetic cell is twice as large as the crystal's primitive cell. That folds the bands, so the next band can be the same one, brought from another wavevector.", "The remaining notes are on the crystal's structure and ground state.", "The gap in r²SCAN+U+rVV10 may be too narrow, but a U on Mo or W can also open a gap in a crystal that is really a metal."], "on_the_method": {"known_error": "We have no test on magnets or on bands as narrow as its electrons' and holes', whose masses depend strongly on the functional and the U, and whose real carriers often hop as small polarons."}}, "run_times": {"this_property": ["r²SCAN+U+rVV10 single point with band energies, 4 runs (16 atoms, 180 k-points, spin-polarised): from 18 s (bands at 70 k-points) to 45 s (bands at 320 k-points) on 16 vCPUs (AMD EPYC), summing to 2.1 min.", "BoltzTraP2, band interpolation and Boltzmann transport (16 atoms, 4 bands, 331 irreducible k-points): 4 s on 4 vCPUs (AMD EPYC).", "Together these used 33 vCPU-minutes."]}}